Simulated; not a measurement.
{"formula": "VFe2Pd8", "space_group": "C2/m", "property": "relaxed structure and formation energy", "method": {"name": "r²SCAN", "program": "dft", "known_error": "On magnetic metals in our tests, it missed measured formation enthalpies by 0.08 eV per atom and volumes by 2% on average. Its competing phases and elements may have used any of our builds. Put on one zero, their energies agreed within 0.13 meV per atom in nine of ten, but about one magnetic run in fifty ended in another state."}, "notes": ["A learned potential took the relaxation's first steps, and DFT finished it. No distortion of lower symmetry was looked for, except any that an order of spins or orbitals brings, so the crystal may be unstable against one.", "The hull is built from a list of measured and predicted phases of these elements, in the same method. Most of those were relaxed by a learned potential and then loosely by DFT, which in a few left the potential's cell as it was.", "In our tests the cohesive energies of 22 transition metals missed by 0.4 eV per atom on average, and a compound carries its elements' errors in proportion.", "The states at the Fermi level are averaged over about 0.1 eV.", "A label such as Pd1 counts that element's sites, in the structure's order.", "The formation energy is relative to bcc V, ferromagnetic bcc Fe and fcc Pd (ferromagnetic in r²SCAN, unlike the real metal; the moments lower that metal by about 10 meV per Pd atom).", "Our list of phases has no other structure of this formula, so none was compared.", "r²SCAN puts the magnetic metals Cr, Fe and Co too low in energy beside many of their compounds, so one that has been made can seem unstable, most of all where that element is among its competing phases. In our tests, the formation energies of CoSb, Co₂P, Zr₂Co, HfCo₂, FeGe, FeSi and Cr₃Si lay about 0.1 to 0.2 eV per atom above measured ones, but those of Pt's alloys with Cr or Fe (CrPt₃, FePt, FePt₃ and Fe₃Pt) lay about as far below.", "r²SCAN can give a metal moments that are too large, or that the real one lacks, and can choose the wrong order."], "structure": {"cell": {"a": 13.781, "b": 3.924, "c": 6.161, "beta": 107.28}, "sites": [["V", "2a", 0, 0, 0], ["Fe", "4i", 0.277, 0, 0.3507], ["Pd", "4i", 0.0992, 0, 0.4558], ["Pd", "4i", 0.1799, 0, 0.9175], ["Pd", "4i", 0.356, 0, 0.7993], ["Pd", "4i", 0.456, 0, 0.2675]], "relaxed_in": "r²SCAN", "before_relaxation": {"source": "a calculated one from the Alexandria database", "space_group": "C2/m", "cell": {"a": 13.901, "b": 3.94, "c": 6.157, "beta": 106.48}, "sites": [["V", "2a", 0, 0, 0], ["Fe", "4i", 0.2767, 0, 0.3572], ["Pd", "4i", 0.0982, 0, 0.4526], ["Pd", "4i", 0.1802, 0, 0.9154], ["Pd", "4i", 0.3591, 0, 0.8069], ["Pd", "4i", 0.4557, 0, 0.2665]]}}, "values": {"formation_energy_eV_per_atom": -0.189, "energy_above_hull_meV_per_atom": 19, "cohesive_energy_eV_per_atom": 4.44, "band_gap_eV": 0.0, "states_at_fermi_level_per_eV_per_atom": 0.62, "unenhanced_sommerfeld_coefficient_mJ_per_K2_per_mol_of_atoms": 1.47, "density_g_per_cm3": 10.59, "volume_Å3_per_atom": 14.46, "magnetic_order": "ferrimagnetic", "kind_of_order_is_decided_in_this_method": true, "net_moment_μB_per_formula_unit": 5.87, "dimensions_of_bonding": 3, "is_polar": false, "nearest_neighbours_Å": {"Fe–Pd": 2.61, "V–Pd": 2.67}, "neighbours": {"V": "12 Pd at 2.67 to 2.80 Å [cuboctahedron]", "Fe": "10 Pd at 2.61 to 2.74 Å and 2 Fe at 2.93 Å [cuboctahedron]", "Pd1": "3 Fe (2 at 2.64 and 1 at 2.71 Å), 8 Pd at 2.70 to 2.94 Å and 1 V at 2.73 Å [cuboctahedron]", "Pd2": "3 Fe (1 at 2.61 and 2 at 2.74 Å), 1 V at 2.67 Å and 8 Pd (2 at 2.72, 4 at 2.73 and 2 at 2.77 Å) [cuboctahedron]", "Pd3": "3 Fe (1 at 2.65 and 2 at 2.66 Å), 7 Pd at 2.70 to 2.80 Å and 2 V at 2.80 Å [cuboctahedron]", "Pd4": "1 Fe at 2.67 Å, 9 Pd at 2.72 to 2.85 Å and 2 V at 2.74 Å [cuboctahedron]"}, "shortest_distances_of_other_pairs_Å": {"V–Fe": 3.79, "V–V": 3.92}, "lowest_mixture_of_other_formulas": [{"formula": "Fe2Pd7", "space_group": "Fmmm", "share_of_atoms": 0.409, "formation_energy_eV_per_atom": -0.157, "structure_is_by_analogy": true}, {"formula": "VFe2Pd6", "space_group": "Fmmm", "share_of_atoms": 0.409, "formation_energy_eV_per_atom": -0.229, "structure_is_from": "Alexandria"}, {"formula": "VPd3", "space_group": "I4/mmm", "share_of_atoms": 0.182, "formation_energy_eV_per_atom": -0.278, "structure_is_from": "the Materials Project"}], "energy_above_that_mixture_meV_per_atom": 19}, "run_times": {"relaxation_and_ground_state": ["The learned potential PET-OMat, first guess at the structure, which DFT may not use (11 atoms): 10 s on 4 vCPUs (AMD EPYC).", "r²SCAN single point, 2 runs (11 atoms): 23 s (72 k-points, spin-polarised) and 23 s (336 k-points, light settings) on 4 vCPUs (AMD EPYC).", "r²SCAN single point, 18 runs (spin-polarised): from 21 s (22 atoms, 180 k-points, light settings) to 68 s (11 atoms, 600 k-points) on 16 vCPUs (AMD EPYC), summing to 11 min.", "r²SCAN relaxation, 2 runs (11 atoms, 240 k-points, spin-polarised): 29 s (5 steps) and 1.8 min (11 steps) on 16 vCPUs (AMD EPYC).", "r²SCAN single point with band energies (11 atoms, 600 k-points, bands at 404 k-points, spin-polarised): 50 s on 16 vCPUs (AMD EPYC).", "Together these used 3.8 vCPU-hours."]}}